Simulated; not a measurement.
{"material": "amorphous SiO₂/largely crystalline HfO₂ with an oxide layer of 50% Sc and 50% Te", "family": "dipole layers between amorphous silica and largely crystalline hafnia", "design": {"dopant": "Sc", "codopant": "Te", "share": 50}, "added_cations_1e14_per_cm2": {"Sc": 3.63, "Te": 3.63}, "method": "Learned potentials made this structure. NEP89 quenched the two films, and PET-MAD relaxed them, and then, with every mass set to 25 u, melted the middle of the stack at 5000 K, held it at 3200 K for 4.5 ps, cooled it to 1400 K in 9 ps and then to 100 K, and relaxed it. r²SCAN at 500 eV (PAW, Γ point, dipole correction) then relaxed it for up to 12 steps, towards 0.12 eV/Å. Atoms tagged 0 stayed where the potentials put them, and those tagged 2 moved as one body. The undoped stacks' and crystalline oxides' values were calculated beforehand in the DFT code, with the same PAW files. A threshold shift is the vacuum step of a blank, which is the same stack with a layer of HfO₂, less this stack's.", "check_against_measurements": "This method missed its check: for six elements, differences between mean shifts were 0.32 V off, where 0.25 was allowed and predicting no change gives 0.44. That supports a large change's direction, and not its size. The other quantities are unchecked. Measured with Sc alone, in other stacks: −0.05 V for a whole film of its oxide, with fixed charge taken out (Adachi et al., ECS Transactions 11(4), 157, 2007). No measured shift was compared for Te.", "limits": "There is no silicon channel, gate metal or fixed charge, and the layer was put at the interface by hand. The potentials have no explicit long-range electrostatics. PET-MAD's energies favour large dipoles more than r²SCAN's do, so it probably exaggerates differences between layers. The slab's free faces can set its gap. The melt's height is fixed by an assumed volume for each oxide, which the added thickness mostly repeats.", "note": "This is one small glass. Its step scatters from glass to glass by 0.6 to 1.2 V, depending on the layer, so only the mean of many is a prediction. A state's shares are as the DFT code divides it among the atoms, and another division would give other shares.", "zero_of_the_shifts": "The blank only adds HfO₂ to HfO₂, which should shift nothing, yet its vacuum step lies 0.26 ± 0.05 V from that of the stack with no layer, for an unknown cause. So the zero of these shifts is unsure by about that much, and those from the blank were mostly more negative than the measured ones.", "threshold_shift_of_all_cells_V": {"mean": -0.511, "standard_error": 0.065, "cells": 126, "mean_from_the_stack_with_no_layer": -0.248}, "r2SCAN": {"vacuum_step_hafnia_less_silica_eV": 0.169, "slab_gap_eV": 3.125, "highest_filled_state_shares": {"O": 0.95, "Si": 0.0, "Hf": 0.05, "Sc": 0.0, "Te": 0.0}, "lowest_empty_state_shares": {"O": 0.42, "Si": 0.0, "Hf": 0.06, "Sc": 0.02, "Te": 0.5}, "threshold_shift_V": -1.558, "largest_force_left_eV_per_angstrom": 0.1, "dopants": {"Sc": {"effective_coordination_number": 6.08, "oxygen_bond_angstrom": 2.136, "share_of_its_oxygens_on_Si": 0.0, "share_of_its_oxygens_on_Hf": 0.82}, "Te": {"effective_coordination_number": 3.21, "oxygen_bond_angstrom": 1.898, "share_of_its_oxygens_on_Si": 0.0, "share_of_its_oxygens_on_Hf": 0.69}}, "Si_O_Si_bridges": 47, "oxygens_on_one_Si": 2, "O_O_bonds": 0}, "structure_from_the_learned_potentials": {"cell_angstrom": [10.5, 10.5, 29.0], "elements": "O O O Si O O Si Si O O O O O O Si O O Si Si O O O Si O O Si Si Si Si O O O Si Si O O O O O O O O O Si O Si O O O O O O Si Si Si O Si O Si O Si O O Si O Si Si O O O O O O O Hf O O O Hf O O O Hf O O O O Hf Hf Hf O Hf Hf Hf O Hf Hf O Hf O Hf Hf O O O Hf Hf O O O O O Hf O O O Hf O O O Hf Hf O Hf O Hf Hf O O O O O O O O O Hf O O O O O O O Sc O O O O O O Te Te O O O Te Sc O Sc O O Te O Sc O", "tags": "0010101110110011100001100000111101010111100011001100110001111111000011002121222112111212221121211121112122122111121222122221211111122211222212121111111111111111111111", "positions_angstrom": [[1.993, 1.491, 8.654], [4.124, 2.274, 7.257], [2.085, 8.861, 12.199], [9.264, 4.665, 5.733], [8.681, 8.806, 9.665], [5.684, 2.677, 5.226], [4.768, 9.996, 9.316], [3.798, 4.137, 10.892], [8.212, 0.807, 10.139], [8.797, 4.752, 7.287], [8.259, 0.126, 12.745], [0.915, 5.715, 9.44], [2.145, 7.383, 7.717], [10.11, 0.345, 8.409], [6.503, 5.406, 10.268], [7.446, 8.228, 11.836], [3.522, 3.658, 9.398], [0.971, 0.713, 7.647], [4.201, 2.12, 5.651], [4.209, 0.537, 5.289], [8.827, 8.846, 5.742], [4.061, 2.833, 11.801], [8.711, 10.29, 8.982], [0.707, 1.694, 6.364], [6.186, 9.282, 5.722], [2.077, 8.446, 6.484], [9.853, 7.606, 6.052], [4.667, 9.713, 6.11], [4.698, 1.395, 11.45], [4.709, 8.372, 12.794], [7.765, 4.994, 11.218], [6.573, 4.538, 8.904], [0.854, 7.152, 8.682], [8.896, 3.831, 11.037], [7.365, 2.613, 7.356], [5.073, 5.138, 10.975], [4.688, 10.034, 7.698], [3.766, 9.085, 10.243], [0.698, 6.613, 11.962], [0.8, 8.233, 9.941], [3.899, 0.27, 12.274], [10.065, 7.369, 7.679], [2.804, 2.816, 5.078], [7.881, 3.848, 8.274], [4.609, 1.032, 9.86], [7.822, 1.212, 11.655], [1.689, 9.894, 7.089], [1.978, 3.761, 7.355], [10.402, 4.25, 11.401], [6.664, 6.92, 9.759], [3.549, 8.567, 5.809], [7.71, 10.076, 7.746], [3.647, 9.194, 11.9], [1.009, 5.35, 11.024], [2.926, 2.761, 8.224], [8.186, 3.61, 5.06], [1.425, 3.113, 5.97], [6.205, 9.474, 9.827], [8.449, 9.015, 12.862], [9.993, 8.813, 12.386], [7.243, 8.328, 10.249], [8.577, 2.593, 12.012], [6.251, 1.476, 11.844], [0.752, 8.184, 11.586], [9.304, 6.249, 5.316], [7.235, 2.443, 5.734], [7.643, 9.903, 6.135], [7.726, 0.898, 5.444], [8.849, 3.387, 9.481], [2.484, 4.865, 11.465], [0.268, 4.088, 5.399], [0.856, 7.983, 5.501], [8.317, 4.835, 23.888], [9.442, 8.196, 20.317], [1.773, 3.082, 23.512], [2.61, 4.094, 15.627], [8.315, 1.336, 23.884], [0.301, 10.084, 22.126], [9.688, 8.333, 22.413], [3.56, 0.807, 17.892], [5.949, 10.136, 18.354], [0.299, 3.085, 22.125], [5.483, 8.16, 18.412], [6.346, 5.895, 14.086], [9.427, 4.868, 20.275], [3.024, 10.09, 21.929], [4.246, 8.25, 20.225], [1.774, 10.083, 23.514], [1.774, 6.582, 23.508], [7.024, 6.583, 23.516], [0.999, 8.939, 16.804], [5.403, 1.515, 18.639], [4.44, 8.335, 22.41], [2.956, 10.069, 19.613], [3.068, 8.335, 23.88], [10.348, 1.364, 18.394], [8.026, 6.593, 19.803], [6.667, 6.507, 18.15], [7.02, 3.082, 23.512], [1.471, 6.573, 18.102], [8.075, 3.11, 19.886], [5.905, 7.826, 14.339], [0.625, 1.334, 23.94], [6.939, 8.324, 19.876], [3.068, 4.832, 23.878], [9.687, 1.333, 22.413], [2.784, 3.218, 19.853], [5.876, 8.337, 23.94], [5.55, 3.082, 22.122], [3.555, 8.896, 17.871], [1.634, 4.92, 20.028], [4.091, 3.244, 18.275], [0.159, 4.866, 18.531], [3.026, 6.585, 21.924], [4.161, 4.842, 20.23], [5.552, 6.585, 22.126], [4.435, 1.332, 22.412], [0.627, 4.836, 23.938], [3.014, 9.026, 15.256], [8.275, 10.084, 21.929], [7.023, 10.083, 23.512], [9.686, 4.834, 22.413], [8.318, 8.333, 23.886], [5.458, 4.896, 18.462], [0.627, 8.331, 23.939], [2.797, 6.65, 19.768], [0.071, 8.262, 18.584], [1.368, 6.632, 15.137], [6.865, 1.441, 20.024], [4.094, 1.377, 20.276], [6.775, 3.119, 18.069], [8.274, 6.583, 21.93], [0.302, 6.583, 22.118], [5.876, 4.833, 23.937], [9.39, 1.432, 20.274], [7.827, 8.523, 14.248], [4.439, 4.833, 22.408], [5.874, 1.333, 23.939], [3.021, 3.079, 21.925], [3.066, 1.335, 23.888], [1.66, 8.444, 19.841], [8.272, 3.087, 21.928], [1.447, 0.816, 19.56], [5.554, 10.084, 22.12], [2.651, 2.352, 16.792], [10.424, 4.574, 16.44], [4.126, 6.602, 15.137], [8.523, 1.235, 16.892], [5.718, 1.465, 16.365], [5.632, 8.563, 16.172], [0.898, 1.155, 16.607], [0.965, 4.852, 14.929], [7.337, 2.481, 16.27], [6.853, 4.792, 19.982], [3.002, 0.975, 15.3], [4.088, 6.422, 18.151], [1.454, 10.209, 15.352], [4.376, 10.183, 16.368], [9.394, 3.208, 18.376], [7.961, 10.104, 19.875], [1.425, 3.086, 18.314], [9.506, 9.986, 18.46], [4.803, 4.909, 14.692], [5.54, 4.462, 16.343], [2.677, 7.414, 16.532], [9.424, 6.584, 18.306]]}, "structure_after_r2SCAN": {"cell_angstrom": [10.5, 10.5, 29.0], "elements": "O O O Si O O Si Si O O O O O O Si O O Si Si O O O Si O O Si Si Si Si O O O Si Si O O O O O O O O O Si O Si O O O O O O Si Si Si O Si O Si O Si O O Si O Si Si O O O O O O O Hf O O O Hf O O O Hf O O O O Hf Hf Hf O Hf Hf Hf O Hf Hf O Hf O Hf Hf O O O Hf Hf O O O O O Hf O O O Hf O O O Hf Hf O Hf O Hf Hf O O O O O O O O O Hf O O O O O O O Sc O O O O O O Te Te O O O Te Sc O Sc O O Te O Sc O", "tags": "0010101110110011100001100000111101010111100011001100110001111111000011002121222112111212221121211121112122122111121222122221211111122211222212121111111111111111111111", "positions_angstrom": [[1.993, 1.491, 8.654], [4.124, 2.274, 7.257], [2.13, 8.766, 12.173], [9.264, 4.665, 5.733], [8.697, 8.811, 9.662], [5.684, 2.677, 5.226], [4.792, 10.014, 9.31], [3.828, 4.144, 10.874], [8.196, 0.803, 10.144], [8.797, 4.752, 7.287], [8.366, 0.131, 12.75], [0.913, 5.696, 9.404], [2.145, 7.383, 7.717], [10.11, 0.345, 8.409], [6.528, 5.42, 10.27], [7.49, 8.266, 11.854], [3.539, 3.662, 9.382], [0.971, 0.713, 7.647], [4.201, 2.12, 5.651], [4.209, 0.537, 5.289], [8.827, 8.846, 5.742], [4.134, 2.852, 11.776], [8.71, 10.294, 8.986], [0.707, 1.694, 6.364], [6.186, 9.282, 5.722], [2.077, 8.446, 6.484], [9.853, 7.606, 6.052], [4.667, 9.713, 6.11], [4.712, 1.385, 11.452], [4.798, 8.46, 12.678], [7.801, 4.997, 11.198], [6.586, 4.555, 8.9], [0.854, 7.152, 8.682], [8.904, 3.808, 11.02], [7.365, 2.613, 7.356], [5.087, 5.16, 10.954], [4.688, 10.034, 7.698], [3.752, 9.123, 10.195], [0.667, 6.56, 11.915], [0.808, 8.217, 9.935], [3.802, 0.305, 12.216], [10.065, 7.369, 7.679], [2.804, 2.816, 5.078], [7.881, 3.848, 8.274], [4.679, 1.053, 9.851], [7.831, 1.184, 11.676], [1.689, 9.894, 7.089], [1.978, 3.761, 7.355], [10.431, 4.182, 11.348], [6.701, 6.932, 9.78], [3.549, 8.567, 5.809], [7.71, 10.076, 7.746], [3.65, 9.216, 11.854], [1.015, 5.308, 10.98], [2.926, 2.761, 8.224], [8.186, 3.61, 5.06], [1.425, 3.113, 5.97], [6.214, 9.462, 9.828], [8.52, 9.018, 12.887], [10.046, 8.787, 12.385], [7.265, 8.342, 10.271], [8.536, 2.599, 12.006], [6.25, 1.362, 11.925], [0.777, 8.139, 11.579], [9.304, 6.249, 5.316], [7.235, 2.443, 5.734], [7.643, 9.903, 6.135], [7.726, 0.898, 5.444], [8.846, 3.361, 9.466], [2.498, 4.856, 11.433], [0.268, 4.088, 5.399], [0.856, 7.983, 5.501], [8.252, 5.046, 23.662], [9.383, 8.407, 20.08], [1.708, 3.293, 23.286], [2.54, 4.311, 15.396], [8.25, 1.546, 23.658], [0.236, 10.294, 21.901], [9.623, 8.543, 22.187], [3.499, 1.021, 17.664], [5.845, 10.342, 18.107], [0.234, 3.295, 21.899], [5.421, 8.362, 18.212], [6.336, 5.971, 13.93], [9.366, 5.077, 20.043], [2.959, 10.301, 21.703], [4.181, 8.454, 20.004], [1.708, 10.294, 23.288], [1.709, 6.792, 23.282], [6.959, 6.793, 23.29], [0.969, 9.152, 16.571], [5.351, 1.716, 18.433], [4.375, 8.546, 22.185], [2.889, 10.287, 19.4], [3.003, 8.546, 23.654], [10.301, 1.586, 18.171], [7.969, 6.801, 19.578], [6.6, 6.703, 17.938], [6.955, 3.293, 23.287], [1.418, 6.788, 17.877], [8.023, 3.322, 19.664], [5.948, 7.908, 14.249], [0.56, 1.545, 23.714], [6.89, 8.542, 19.643], [3.003, 5.043, 23.653], [9.622, 1.544, 22.187], [2.718, 3.414, 19.634], [5.811, 8.547, 23.715], [5.484, 3.293, 21.897], [3.492, 9.102, 17.65], [1.574, 5.125, 19.795], [4.031, 3.436, 18.062], [0.101, 5.083, 18.312], [2.961, 6.795, 21.699], [4.096, 5.046, 20.004], [5.487, 6.795, 21.9], [4.37, 1.543, 22.187], [0.562, 5.046, 23.712], [2.981, 9.236, 15.047], [8.21, 10.294, 21.704], [6.958, 10.294, 23.287], [9.62, 5.044, 22.187], [8.253, 8.544, 23.66], [5.383, 5.101, 18.262], [0.562, 8.541, 23.713], [2.73, 6.863, 19.555], [0.013, 8.469, 18.344], [1.34, 6.84, 14.917], [6.817, 1.64, 19.79], [4.046, 1.586, 20.053], [6.723, 3.331, 17.846], [8.209, 6.794, 21.704], [0.237, 6.793, 21.893], [5.81, 5.044, 23.712], [9.34, 1.652, 20.037], [7.914, 8.522, 14.268], [4.374, 5.044, 22.183], [5.809, 1.543, 23.713], [2.956, 3.289, 21.7], [3.001, 1.545, 23.662], [1.599, 8.659, 19.602], [8.206, 3.297, 21.703], [1.406, 1.047, 19.345], [5.489, 10.295, 21.894], [2.605, 2.554, 16.577], [10.386, 4.809, 16.22], [4.128, 6.768, 14.951], [8.437, 1.427, 16.718], [5.689, 1.666, 16.133], [5.587, 8.734, 15.995], [0.859, 1.349, 16.385], [0.908, 5.077, 14.717], [7.288, 2.685, 16.079], [6.787, 4.992, 19.767], [2.96, 1.184, 15.09], [4.023, 6.631, 17.936], [1.419, 10.414, 15.131], [4.34, 10.389, 16.166], [9.334, 3.427, 18.135], [7.935, 10.308, 19.656], [1.366, 3.287, 18.084], [9.485, 10.204, 18.243], [4.74, 5.061, 14.496], [5.436, 4.624, 16.144], [2.643, 7.626, 16.332], [9.364, 6.791, 18.077]]}, "run_times": ["melt and quench of 2 cells with the learned potential PET-MAD, 64 runs (166 atoms): 2,055 to 4,814 s each on 4 vCPUs (AMD EPYC, Intel Xeon).", "r²SCAN relaxation, 128 runs (166 atoms): 116 to 928 s each on 16 vCPUs (AMD EPYC, Intel Xeon).", "HSE06 single point, 4 runs (166 atoms): 445 to 542 s each on 16 vCPUs (AMD EPYC)."]}